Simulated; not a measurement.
{"formula": "Sr3WN4", "space_group": "Pmn2_1", "property": "point defect", "of": {"defect": "C on N's site", "site": ["N", "4b", 0.2023, 0.692, 0.5525]}, "method": {"name": "HSE06 supercell at one k-point, with the atoms held where r²SCAN left them after a search in PBEsol, and corrected for its size", "program": "VASP 6.6.1, with our DFT code for the band gap and the permittivities, and pydefect 0.10.1 for the correction"}, "notes": ["VASP then ran HSE06 on six of the defect's structures and on the perfect cell, with the atoms held. Those are the states that were stable in r²SCAN or might become so, and the hybrid hasn't tested any other charge. The valence-band top is the perfect cell's highest level, moved by r²SCAN's step from its k-point to the true top, and the gap of 3.1 eV is HSE06's by our DFT code. These values leave out spin–orbit coupling, which hardly changes the ground state's gap.", "Only the nearest neighbours are listed, so longer bonds may be left out.", "The remaining notes are on the crystal's structure and ground state.", "The gap in r²SCAN is typically 20 to 30% too narrow, by our tests."], "caution": "Some of these results are doubtful; see the notes after them.", "values": {"host_band_gap_eV": 3.13, "stable_charges": [3, 2, 0, -1], "further_charges_may_be_stable": true, "transition_levels": [{"charges": "+3/+2", "above_valence_band_eV": 0.66, "below_conduction_band_eV": 2.47}, {"charges": "+2/0", "above_valence_band_eV": 0.76, "below_conduction_band_eV": 2.37}, {"charges": "0/-1", "above_valence_band_eV": 1.55, "below_conduction_band_eV": 1.58}]}, "structure": {"cell": {"a": 7.922, "b": 6.885, "c": 5.69}, "sites": [["Sr", "2a", 0, 0.1437, 0], ["Sr", "4b", 0.2433, 0.3255, 0.4989], ["W", "2a", 0, 0.821, 0.4662], ["N", "2a", 0, 0.0878, 0.5459], ["N", "2a", 0, 0.8161, 0.142], ["N", "4b", 0.2023, 0.692, 0.5525]], "relaxed_in": "r²SCAN", "starting_structure": "a calculated one from the Open Quantum Materials Database"}, "ground_state": {"method": "r²SCAN", "program": "our DFT code", "energy_above_hull_meV_per_atom": 49, "magnetic_order": "none"}, "notes_on_the_results": {"notes": ["Charges from +3 to −1 were calculated, in a supercell of 64 atoms whose images lie 11.4 Å apart. There, at one mean-value k-point, away from Γ, VASP relaxed 22 defect structures with PBEsol, and then, with r²SCAN, the best at each charge that the defect held. A relaxation stops, often at its first step in the second functional, once it is predicted to gain under 4 meV more in the first or 8 meV in the second, and that gain is counted. One that runs out of steps may have up to 50 meV left. The size correction (after Kumagai and Oba) uses a static permittivity of 8.9 to 11.7 by axis. Of three sites it is on the one that is lowest at a charge of −1, by 0.03 and 0.34 eV in PBEsol. Its other charges were started only there, and on another site its levels may differ.", "As the Fermi level rises through the gap, the defect's charge goes from +3 to +2, then 0, then −1. (+3/+2) lies 0.66 eV above the valence-band top and 2.47 eV below the conduction-band bottom. (+2/0) lies 0.76 eV above the valence-band top and 2.37 eV below the conduction-band bottom. It takes more than one electron at once, but there the charge +1 lies 0.03 eV higher, so near that a negative U isn't shown. (0/−1) lies 1.55 eV above the valence-band top and 1.58 eV below the conduction-band bottom.", "Counting from the valence-band top, the study from r²SCAN's energies, in the same gap, has (+3/+1) at 0.60 eV; (+1/0) at 0.71 eV; (0/−1) at 1.58 eV.", "At a charge of −1, it has 1 W at 1.94 Å and 3 Sr at 2.60 to 2.67 Å, where N had 1 W at 1.90 Å and 3 Sr at 2.56 to 2.63 Å. At a charge of 0, with one unpaired electron and 64% of the atoms' spin on one C and one N, it has 1 W at 1.97 Å and 3 Sr at 2.61 to 2.70 Å, where N had 1 W at 1.90 Å and 3 Sr at 2.56 to 2.63 Å. At a charge of +2, with one unpaired electron and 82% of the atoms' spin on one W, it has 1 N at 1.30 Å, where N had 1 W at 1.90 Å and 3 Sr at 2.56 to 2.63 Å (of which 3 Sr are now 2.84 to 3.82 Å away and 1 W is now 2.15 Å away), and lies 1.0 Å off the site, and one N atom has moved 0.8 Å towards the defect's site. At a charge of +3, it has 1 N at 1.28 Å and 1 Sr at 2.76 Å, where N had 1 W at 1.90 Å and 3 Sr at 2.56 to 2.63 Å (of which 2 Sr are now 2.85 Å away and 1 W is now 2.23 Å away), and one N atom has moved 1.5 Å towards the defect's site.", "In r²SCAN another spin lay about as low at a charge of +1. The hybrid wasn't run with that spin, so such a charge may be more stable than it seems here.", "HSE06 often makes so wide a gap too narrow, by a few tenths of an eV or, in the widest, by over 2 eV, so levels may lie further from one edge or both than is given, and one just inside the true gap may be missed.", "The remaining notes are on the crystal's structure and ground state.", "The crystal lies 49 meV per atom above another structure of this formula, one built by analogy with a form of Sr₃MoN₄, in space group C2/c."], "on_the_method": {"known_error": "Only two deep acceptors' levels were checked, which were 0.06 and 0.13 eV deeper than measured."}}, "run_times": {"this_property": ["Our DFT code, r²SCAN single point (16 atoms, 36 k-points): 10 s on 4 vCPUs (AMD EPYC).", "Our DFT code, HSE06 single point with band energies (16 atoms, 36 k-points, bands at 1 k-point): 65 s on 16 vCPUs (AMD EPYC).", "Our DFT code, r²SCAN single point with band energies (16 atoms, 90 k-points, bands at 4 k-points): 20 s on 4 vCPUs (AMD EPYC).", "Our DFT code, r²SCAN DFPT Γ-point phonons, permittivity and Born charges with their ground state (16 atoms, 48 k-points, further k-points of its own for the field's response): 57 s on 16 vCPUs (AMD EPYC).", "pydefect, finite-size charge corrections, 34 runs: 2 to 4 s each on 4 vCPUs (AMD EPYC), summing to 88 s.", "Its runs, timed or not, include those on the perfect crystal, and the semilocal search for the defect's structures."]}}